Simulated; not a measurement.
{"material": "amorphous N₅₀Si₅₀ at 3.029 g/cm³", "nominal_atomic_percent": {"N": 50.0, "Si": 50.0}, "how_its_cells_were_made": "Learned potentials (NEPs) cooled 6 melts of about 100 atoms (starting temperature 3900 to 4400 K) at 7.4 to 490 K/ps, at the stated density. Of several coolings of each, the amorphous one of lowest energy was annealed by the learned potential PET-MAD. The amorphous ones were 5 from NEP89 and 1 from the NEP fitted to PBEsol. VASP, in r²SCAN+rVV10 without spin, then relaxed each glass's atoms at 0 K. Springs hindered gas molecules from forming while it was hot. The density is an input. So fast a quench leaves far more dangling bonds than a real film has, and the composition may really crystallise or unmix.", "cell": "Number 5 of 6. One cell's values scatter about the glass's.", "atoms_in_the_cell": {"N": 50, "Si": 50}, "structure": {"method": "A learned potential's quench, last relaxed in r²SCAN+rVV10 by our DFT code.", "cubic_cell_side_angstrom": 10.488, "positions_angstrom": {"N": [[5.76, 1.08, 6.76], [1.37, 3.65, 1.51], [4.28, 10.46, 0.9], [7.55, 2.3, 4.58], [7.67, 2.98, 7.32], [6.85, 1.24, 9.3], [8.14, 9.17, 10.16], [2.53, 3.89, 4.55], [3.57, 5.71, 7.38], [8.69, 1.11, 1.03], [5.26, 7.03, 9.29], [9.55, 0.32, 8.93], [5.59, 5.41, 1.2], [4.83, 1.86, 3.97], [6.52, 5.36, 6.22], [9.52, 7.99, 7.78], [10.14, 5.44, 0.47], [9.08, 5.12, 8.04], [8.17, 3.51, 10.2], [6.5, 9.4, 4.93], [7.84, 6.21, 3.72], [2.54, 6.86, 4.8], [4.6, 3.41, 6.31], [10.29, 9.64, 2.53], [2.87, 1.37, 5.56], [4.75, 9.74, 8.74], [8.99, 4.35, 5.25], [2.02, 8.46, 7.01], [3.06, 5.52, 2.45], [3.9, 9.4, 3.81], [0.06, 2.13, 4.88], [1.09, 6.34, 8.35], [4.16, 7.67, 1.39], [8.46, 0.46, 6.26], [2.92, 8.23, 9.54], [6.65, 2.65, 1.94], [9.24, 3.46, 2.5], [2.56, 1.16, 2.74], [4.67, 7.94, 6.43], [5.38, 4.41, 3.67], [5.29, 6.94, 3.91], [9.93, 6.61, 5.81], [7.7, 6.23, 10.07], [6.84, 9.16, 7.67], [4.06, 3.15, 1.27], [0.34, 5.48, 3.39], [3.0, 5.46, 10.19], [6.35, 8.97, 2.32], [0.44, 8.58, 9.79], [5.88, 4.32, 8.83]], "Si": [[9.16, 9.11, 3.68], [5.13, 4.76, 7.22], [6.35, 5.66, 4.47], [8.21, 2.74, 1.28], [9.45, 9.08, 9.02], [1.57, 7.98, 8.58], [1.38, 3.22, 7.91], [2.82, 1.53, 8.7], [3.81, 7.06, 10.28], [8.88, 5.04, 9.8], [9.12, 2.99, 4.25], [7.11, 10.05, 3.42], [7.3, 1.74, 6.21], [8.17, 7.64, 0.48], [2.35, 5.19, 8.56], [6.44, 1.72, 3.39], [4.15, 1.79, 6.8], [6.1, 5.69, 9.96], [10.48, 4.55, 1.94], [4.28, 3.43, 4.61], [5.13, 8.43, 4.84], [1.33, 9.91, 0.22], [3.44, 1.48, 1.15], [1.13, 8.58, 2.07], [6.06, 0.16, 8.18], [4.71, 9.18, 1.94], [3.5, 0.76, 4.07], [1.38, 1.94, 1.78], [3.45, 9.98, 9.81], [8.19, 0.4, 10.04], [10.42, 7.21, 0.61], [9.43, 5.78, 4.44], [7.06, 2.96, 8.93], [1.65, 2.69, 5.52], [9.59, 8.29, 5.91], [10.23, 0.48, 1.46], [4.59, 6.34, 2.4], [2.86, 4.43, 1.12], [10.19, 0.75, 5.95], [2.08, 5.43, 3.86], [10.07, 6.4, 7.52], [3.13, 7.14, 6.44], [5.47, 3.86, 1.96], [7.62, 7.66, 2.67], [8.08, 4.53, 6.71], [1.06, 9.34, 5.79], [5.38, 8.29, 8.04], [0.36, 1.18, 8.15], [7.67, 9.39, 6.2], [2.25, 8.45, 4.04]]}}, "density": {"method": "It's an input.", "g_per_cm3": 3.03}, "pressure": {"method": "The static pressure at that density, in r²SCAN+rVV10 by our DFT code.", "known_error": "It was within 1.5 GPa of VASP's in 19 films. It depends on the quench, and isn't a prediction of a deposited film's stress.", "gpa": 1.7}, "thermal_conductivity": {"method": "Calculated by the harmonic theory of Allen and Feldman, in r²SCAN+rVV10 without spin, by our plane-wave PAW DFT code. That relaxed the cell's atoms again at its volume, to 0.003 eV/Å, and found its force constants by perturbation theory, at 500 eV and the k-point (¼, ¼, ¼). They were interpolated to 4×4×4 wavevectors, with the long-ranged forces of the Born charges. A mode's diffusivity sums its couplings to the others by the heat flux, and we gave that sum's delta function a Gaussian's standard deviation of 1.7 meV, which is four spacings of the lower half of the modes. The modes have Bose–Einstein statistics, and the structure is frozen at every temperature. Anharmonicity, the long free paths of sound waves, any electrons' heat and a film's interfaces are left out.", "known_error": "It failed its check, and can read far too low. For 17 films of silicon nitride, silicon and carbon at room temperature, it gave a median 0.7 of the measured value, and 0.4 to 1.0 for eight in ten. It told them apart no better than one constant does. Hydrogenated silicon came out at a third of the measured value, and a bulk diamond-like carbon at under a tenth. Three carbon films read 0.8 to 1.5 at room temperature, and 0.4 to 0.9 at 100 K.", "cautions": ["Some of these results are doubtful; see the notes after them."], "at_300_k_w_per_m_k": 1.32, "along_x_y_and_z_at_300_k_w_per_m_k": [1.27, 1.38, 1.3], "by_temperature_w_per_m_k": {"100 K": 0.484, "150 K": 0.789, "200 K": 1.02, "250 K": 1.19, "300 K": 1.32, "400 K": 1.48, "500 K": 1.58, "600 K": 1.64}, "notes_on_the_results": {"cautions": ["In this cell, halving or doubling the Gaussian changes the value at 100 K by 16%."]}}, "dielectric_response": {"method": "Perturbation theory in r²SCAN+rVV10 by our DFT code, on a shifted 2×2×2 mesh, with the ions' part from the harmonic modes at Γ. One soft mode can dominate that part in a cell.", "known_error": "These weren't checked against measurements, and defect levels in a quenched cell's gap can inflate them. In 16 cells the electronic constant was a median 7% above that of a method in VASP, and the static one 11%.", "electronic_dielectric_constant": 6.01, "static_dielectric_constant": 10.8, "mean_born_charges_e": {"N": -2.76, "Si": 2.76}}, "run_times": ["r²SCAN+rVV10 relaxation, perturbation theory with a field and Allen–Feldman sums in our DFT code (100 atoms): 522 s on 16 vCPUs (AMD EPYC)."]}